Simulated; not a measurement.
{"property": "binding of a point defect to a dislocation", "host": "Ge", "host_structure": "diamond-cubic", "dislocation": "Lomer edge dislocation", "burgers_vector": "1/2⟨110⟩, 4.02 Å long", "line": "⟨110⟩", "glide_plane": "{001}", "form": "5/7 ring (rings as seen along the line)", "defect": "Ti in place of Ge", "series": ["Substitutes for Ge, and its vacancy, at the Lomer edge dislocation in Ge, by defect", "Ti in place of Ge at the dislocations of Ge, by dislocation", "Substitutional Ti at the Lomer edge dislocation in diamond-cubic elements, by host"], "definition": "The defect's energy in the perfect crystal less that at its best place found at the core, each over the same cell without it, so that a positive value means attraction. The defect is defined by the atoms added and removed, and may take any shape. The main value has the Fermi level 12% of the way up each method's own gap, which is about as near to the middle as the clean cores stay neutral in HSE06, and on each side the charge that HSE06 makes stable there, among those found. The cores' own bands keep their filling.", "cell": "A periodic cell of 560 atoms, 16.1 Å long along the line, has two straight dislocations of opposite sign. Each lies 20 Å from the nearest other, and the cell was strained to cancel its mean stress, except along the line. One dislocation takes the defect.", "method": "Plane-wave PAW DFT in our DFT code, at 0 K, with no vibrations or spin–orbit coupling. Every run has a cutoff of 330 eV (the middle of its fade, and below the program's default for many elements), with our DFT code's larger frozen core for Ge, and Gaussian smearing of 0.01 eV. r²SCAN relaxed the structures, at its own lattice. The values in HSE06 and a dielectric-dependent r²SCAN hybrid (5.6% exact exchange, which is 1/ε∞ in r²SCAN) are single points on those. Each supercell's energy follows our DFT code's search for lower electronic states, magnetic ones included. The reference is a perfect supercell of 576 atoms with the same length along the line. Forces are under 0.02 eV/Å, at the k-point (¼, ¼, ¼). Charged cells have Kumagai and Oba's correction, with r²SCAN's static permittivity (a mean of 17.7), and the two cells are aligned by the potential at the atoms farthest from the cores. A charge counts only where our own test finds its carriers bound to the defect, and not spread through the cell or along a core. A carrier that only a hybrid's own relaxation would trap is missed.", "search": "At the core the learned potential PET-MAD made 60 relaxations, from unlike sites and from random leaps. At each charge of the main search another learned potential relaxed 40 starts. DFT relaxed 14 structures: the lowest of those and some sites picked for their strain or bonding, and at other charges its own lowest and some with a bond opened. The perfect crystal was searched likewise, with 8 in DFT.", "known_errors": "This kind of calculation missed its small check against measurements. In Si, r²SCAN binds neutral O 44% and neutral B 90% more strongly than measured, and neutral Au 53% more weakly, though measurements average over sites. A weaker check of sites, mostly against images of nitride alloys, passed with 9 of 10: in eight cases in GaN, AlN and diamond (four from one experiment) r²SCAN puts the solute on the observed side of the core, as its size alone would, and in GaN it picks the dislocation that gathers more Al, but not the one that gathers more Mg. Binding energies in other hosts, and the charge levels, are unchecked. In 15 repeats, a cell with 1.8 times the atoms changed r²SCAN's binding by 0.025 eV (3%) on average, and by up to 0.08 eV (20%) for a charged dopant in GaAs. In 5, a longer line changed it by 0.016 eV (1%) on average. In 29 random cases, two searches from different seeds, one twice as wide and neither with exchanges of atoms, gave main values within 0.05 eV in 25. For a vacancy and an interstitial in SiC they differed by 0.6 and 0.7 eV (19 and 66%). In 6 cases the energy at some charge differed by over 0.1 eV, so the other charges and the levels are less sure. On 67 bindings in 14 semiconductors, r²SCAN in VASP differed by 0.024 eV (2%) on average, and at most by 0.18 eV (43%), for Cu in InP. That leaves out five in which VASP ended in another spin state, and those in which it gave no value. In 58 tests of r²SCAN, PBEsol and RPBE on small cells, these settings gave forces within 0.5% of those at 600 eV with the default cores.", "doubts": ["Some of these results are doubtful; see the notes after them."], "charge": {"at_the_core": -1, "in_the_perfect_crystal": 0}, "binding_energy_eV": {"r²SCAN": 0.92, "HSE06": 1.04, "dielectric-dependent r²SCAN hybrid": 0.94}, "by_charge": {"+2": {"r²SCAN at the core": "leaves holes in a band", "r²SCAN in the perfect crystal": "leaves holes in a band"}, "0": {"r²SCAN at the core": "4 Ge at 2.52–2.65 Å, 0.0 μB", "r²SCAN in the perfect crystal": "4 Ge at 2.52 Å, 0.0 μB", "binding_eV": {"HSE06": 0.94}}, "−1": {"r²SCAN at the core": "4 Ge at 2.60–2.70 Å, 1.0 μB", "r²SCAN in the perfect crystal": "4 Ge at 2.51–2.52 Å, 1.0 μB", "binding_eV": {"r²SCAN": 1.23, "HSE06": 1.32}}, "−2": {"r²SCAN at the core": "leaves electrons in a band", "r²SCAN in the perfect crystal": "9 Ge at 2.60–2.97 Å, 2.0 μB, and metastable, as freeing carriers to a band gains 0.83 eV"}}, "charge_levels": {"about": "Transitions between the charges that count, in eV above the perfect crystal's valence edge, so with no shallow, hydrogen-like ones. HSE06 has only the charges that r²SCAN makes stable in or near its gap, at the core or in the crystal. The core's are given only within the window in which the clean core stays neutral, as judged by the clean array's bands and by opening a bond to trap two carriers.", "HSE06": {"crystal's_gap": 0.77, "in_the_perfect_crystal": {"0/−1": 0.38}, "window": [0.05, 0.14], "at_the_core": "none found", "binding_eV_with_the_Fermi_level_at_the_window's_ends": [0.99, 1.08]}}, "by_place": {"about": "r²SCAN's binding at each unlike place that it relaxed, with the charge 0 there and in the perfect crystal. It leaves out 1 where the defect didn't hold that charge or the other dislocation changed, which may be lower. ", "columns": ["x from the core's middle (Å)", "y", "the clean site's volume (% over the crystal's)", "nearest atoms", "binding (eV)"], "rows": [[-4.5, 1.7, 2.5, "4 Ge at 2.52–2.65 Å"], [-5.9, 2.0, -0.3, "4 Ge at 2.51–2.59 Å", 0.82], [2.4, 2.4, -6.7, "5 Ge at 2.43–2.88 Å", 0.5], [10.0, -7.5, 0.1, "4 Ge at 2.51–2.54 Å", 0.05, "between the dislocations"], [-0.5, 3.4, -10.7, "6 Ge at 2.39–2.79 Å", -0.14]]}, "structures_in_r²SCAN": {"about": "Of the main states. Atoms are given in Å from the guest, with z along the line, and at the core y normal to {001}. The crystal's nearest neighbours are 2.46 Å apart. A Löwdin charge depends on its basis, and suits only a comparison of the two places.", "clean_core": {"period_ang": 4.02, "in_8.03_ang_of_line": {"rings_of_3_4_5_or_7_atoms": {"5": 4, "7": 4}, "atoms_without_their_four_usual_neighbours": {}}, "shortest_and_longest_bonds_ang": {"Ge–Ge": [2.37, 2.69]}, "least_and_greatest_bond_angle_deg": [97, 129]}, "at_the_core": {"ang_from_the_core's_middle": 2.7, "side": "away from the extra half-plane (stretched)", "clean_site's_Voronoi_volume_percent_over_the_crystal's": 22.3, "clean_site's_neighbours": {"Ge": 4}, "electron's_potential_energy_at_the_clean_site_over_the_far_atoms'_eV": -0.31, "nearest_atoms": "4 Ge at 2.60–2.70 Å", "ang_off_its_site": 0.16, "host_atoms_that_moved_over_0.3_bonds": 0, "Lowdin_charge_e": 0.92, "moment_added_to_the_cell_muB": 1.0, "guest's_Hirshfeld_moment_muB": 1.02, "charge_correction_eV": 0.03, "atoms": ["Ti 0.00 0.00 0.00", "Ge 0.00 -1.77 1.90", "Ge 0.00 -1.76 -1.91", "Ge 2.44 1.14 -0.01", "Ge -2.44 1.14 0.00", "Ge 0.00 -0.17 3.93", "Ge 0.00 -0.17 -3.95", "Ge -2.86 2.54 1.98", "Ge 2.86 2.54 1.98", "Ge -2.86 2.54 -1.99", "Ge 2.86 2.54 -2.00", "Ge -2.05 -3.25 2.01", "Ge 2.05 -3.26 2.01", "Ge -2.05 -3.25 -2.02", "Ge 2.05 -3.25 -2.03", "Ge 4.38 -0.39 -0.01", "Ge -4.38 -0.38 0.00"]}, "in_the_perfect_crystal": {"nearest_atoms": "4 Ge at 2.52 Å", "ang_off_its_site": 0.01, "host_atoms_that_moved_over_0.3_bonds": 0, "Lowdin_charge_e": 0.95, "moment_added_to_the_cell_muB": 0.0, "relaxation_volume_from_the_cell's_pressure_ang3": 7.1, "atoms": ["Ti 0.00 0.00 0.00", "Ge 1.20 -0.84 2.05", "Ge 1.19 -0.84 -2.05", "Ge -2.38 -0.84 0.00", "Ge 0.01 2.52 0.00", "Ge 0.01 0.00 4.03", "Ge 0.01 0.00 -4.03", "Ge -3.50 0.00 2.02", "Ge -3.50 0.00 -2.02", "Ge -1.16 3.30 -2.02", "Ge -1.16 3.30 2.02", "Ge -2.33 -3.30 0.00", "Ge 1.17 -3.30 2.02", "Ge 2.33 3.30 0.00", "Ge 1.17 -3.30 -2.02", "Ge 3.50 0.00 -2.02", "Ge 3.50 0.00 2.02"]}}, "notes_on_the_results": {"doubts": ["In r²SCAN the clean cell would itself take up charge at that Fermi level, so the neutral line isn't the true reference there.", "Our DFT code warned of gap_may_close in HSE06 and the dielectric-dependent r²SCAN hybrid.", "So whatever happens over about 5 Å from a core may owe more to the cell than to a lone dislocation."]}, "run_times": ["r²SCAN relaxation of the host alone in the dipole's cell, with a search for lower electronic states, in our DFT code (560 atoms): 370 s on 32 vCPUs (AMD EPYC).", "a search of a defect's sites and shapes, with the learned potential PET-MAD, 2 runs (560 to 576 atoms): 212 to 336 s each on 16 vCPUs (AMD EPYC, Intel Xeon).", "r²SCAN relaxation of the defect in the dipole's cell, with a search for lower electronic states, in our DFT code, 14 runs (560 atoms): 47 to 168 s each on one H100.", "relaxations with a learned potential, and not DFT, 8 runs (560 to 576 atoms): 4 to 10 s each on one shared H100.", "r²SCAN relaxation of the host after the guest has left, in the dipole's cell, with a search for lower electronic states, in our DFT code (560 atoms): 40 s on one H100.", "HSE06 single point of the defect in the dipole's cell, with a search for lower electronic states, in our DFT code, 2 runs (560 atoms): 88 to 160 s each on one H100.", "HSE06 single point of the host alone in the dipole's cell, with a search for lower electronic states, in our DFT code (560 atoms): 45 s on one H200.", "r²SCAN relaxation of carriers that the clean core traps, in the dipole's cell, with a search for lower electronic states, in our DFT code, 2 runs (560 atoms): 383 to 656 s each on 32 vCPUs (AMD EPYC).", "dielectric-dependent r²SCAN hybrid single point of the defect in the dipole's cell, with a search for lower electronic states, in our DFT code (560 atoms): 188 s on one H100.", "dielectric-dependent r²SCAN hybrid single point of the host alone in the dipole's cell, with a search for lower electronic states, in our DFT code (560 atoms): 55 s on one H200.", "r²SCAN relaxation of the host alone in the perfect supercell, with a search for lower electronic states, in our DFT code (576 atoms): 359 s on 32 vCPUs (AMD EPYC).", "r²SCAN relaxation of the defect in the perfect supercell, with a search for lower electronic states, in our DFT code, 8 runs (576 atoms): 55 to 144 s each on one H100.", "HSE06 single point of the defect in the perfect supercell, with a search for lower electronic states, in our DFT code, 2 runs (576 atoms): 109 to 255 s each on one H100.", "HSE06 single point of the host alone in the perfect supercell, with a search for lower electronic states, in our DFT code (576 atoms): 46 s on one H200.", "dielectric-dependent r²SCAN hybrid single point of the defect in the perfect supercell, with a search for lower electronic states, in our DFT code (576 atoms): 77 s on one H100.", "dielectric-dependent r²SCAN hybrid single point of the host alone in the perfect supercell, with a search for lower electronic states, in our DFT code (576 atoms): 62 s on one H200."]}